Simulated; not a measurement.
{"formula": "Cs3BaCa2Cl9", "space_group": "P-3m1", "property": "relaxed structure and formation energy", "method": {"name": "r²SCAN+rVV10", "program": "dft"}, "notes": ["A learned potential took the relaxation's first steps, and DFT finished it. No distortion of lower symmetry was looked for, except any that an order of spins or orbitals brings, so the crystal may be unstable against one.", "The hull is built from a list of measured and predicted phases of these elements, in the same method. Most of those were relaxed by a learned potential and then loosely by DFT, which in a few left the potential's cell as it was.", "A label such as Cs1 counts that element's sites, in the structure's order.", "The formation energy is relative to bcc Cs, bcc Ba, fcc Ca and Cl₂ molecules.", "Our list of phases has no other structure of this formula, so none was compared.", "The gap of a halide in r²SCAN+rVV10 is typically 25 to 35% too narrow, by our tests."], "structure": {"cell": {"a": 7.774, "c": 9.799}, "sites": [["Cs", "1a", 0, 0, 0], ["Cs", "2d", "1/3", "2/3", 0.3105], ["Ba", "1b", 0, 0, 0.5], ["Ca", "2d", "1/3", "2/3", 0.846], ["Cl", "3e", 0.5, 0, 0], ["Cl", "6i", 0.1726, 0.8274, 0.6867]], "relaxed_in": "r²SCAN+rVV10", "before_relaxation": {"source": "a calculated one from the Alexandria database", "space_group": "P-3m1", "cell": {"a": 7.912, "c": 10.04}, "sites": [["Cs", "1a", 0, 0, 0], ["Cs", "2d", "1/3", "2/3", 0.2989], ["Ba", "1b", 0, 0, 0.5], ["Ca", "2d", "1/3", "2/3", 0.8437], ["Cl", "3e", 0.5, 0, 0], ["Cl", "6i", 0.1719, 0.8281, 0.688]]}}, "values": {"formation_energy_eV_per_atom": -2.667, "energy_above_hull_meV_per_atom": 45, "cohesive_energy_eV_per_atom": 4.05, "band_gap_eV": 5.74, "gap_is_direct": false, "least_direct_gap_eV": 5.83, "density_g_per_cm3": 3.03, "volume_Å3_per_atom": 34.19, "magnetic_order": "none", "dimensions_of_bonding": 3, "is_polar": false, "nearest_neighbours_Å": {"Ca–Cl": 2.67, "Ba–Cl": 2.96, "Cs–Cl": 3.78}, "neighbours": {"Cs1": "12 Cl (6 at 3.85 and 6 at 3.89 Å) [CsCl₁₂ cuboctahedron]", "Cs2": "12 Cl (3 at 3.78, 6 at 3.89 and 3 at 4.28 Å) [CsCl₁₂ cuboctahedron]", "Ba": "6 Cl at 2.96 Å [BaCl₆ octahedron, angles 86 to 94°]", "Ca": "6 Cl (3 at 2.67 and 3 at 2.70 Å) [CaCl₆ octahedron]", "Cl1": "2 Ca at 2.70 Å (180° apart) and 4 Cs (2 at 3.78 and 2 at 3.89 Å)", "Cl2": "1 Ca at 2.67 Å, 1 Ba at 2.96 Å and 4 Cs (1 at 3.85, 2 at 3.89 and 1 at 4.28 Å)"}, "lowest_mixture_of_other_formulas": [{"formula": "CsCaCl3", "space_group": "Pm-3m", "share_of_atoms": 0.667, "formation_energy_eV_per_atom": -2.691, "structure_is_from": "the Materials Project"}, {"formula": "BaCl2", "space_group": "Pnma", "share_of_atoms": 0.2, "formation_energy_eV_per_atom": -3.03, "structure_is_from": "the Materials Project"}, {"formula": "CsCl", "space_group": "Pm-3m", "share_of_atoms": 0.133, "formation_energy_eV_per_atom": -2.341, "structure_is_from": "the Materials Project"}], "energy_above_that_mixture_meV_per_atom": 45}, "notes_on_the_results": {"notes": ["Through its 6 Cl, Ba shares corners with 6 Ca. Through its 6 Cl, Ca shares corners with 3 Ba and 3 Ca (Ca–Cl–Ca 180°). That count leaves out Cs.", "No moments survive from a start with parallel spins.", "The band gap is indirect, from A to Γ. The least direct gap lies at Γ."], "on_the_method": {"known_error": "On compounds with a large volume per atom in our tests, it missed measured formation enthalpies by 0.06 eV per atom and volumes by 1.7% on average. Its competing phases and elements may have used any of our builds. Put on one zero, their energies agreed within 0.13 meV per atom in nine of ten, but about one magnetic run in fifty ended in another state."}}, "run_times": {"relaxation_and_ground_state": ["The learned potential PET-MAD, first guess at the structure, which DFT may not use (15 atoms): 9 s on 4 vCPUs (AMD EPYC).", "r²SCAN+rVV10 single point, 2 runs (15 atoms): 26 s (100 k-points) and 31 s (18 k-points, spin-polarised) on 4 vCPUs (Intel Xeon).", "r²SCAN+rVV10 relaxation (15 atoms, 18 k-points, 8 steps): 14 s on 4 vCPUs (AMD EPYC).", "r²SCAN+rVV10 single point with band energies, 2 runs (15 atoms, 18 k-points): 11 s (bands at 31 k-points) and 16 s (bands at 44 k-points) on 16 vCPUs (Intel Xeon).", "Together these used 13 vCPU-minutes."]}}